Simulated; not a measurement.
{"material": "amorphous SiO₂/largely crystalline HfO₂ with an oxide layer of Ga, at 10.9×10¹⁴ cations/cm²", "family": "thinner and thicker dipole layers between amorphous silica and largely crystalline hafnia", "design": {"dopant": "Ga", "codopant": null, "share": 50, "cations": 12}, "added_cations_1e14_per_cm2": {"Ga": 10.88}, "method": "Learned potentials made this structure. NEP89 quenched the two films, and PET-MAD relaxed them, and then, with every mass set to 25 u, melted the middle of the stack at 5000 K, held it at 3200 K for 4.5 ps, cooled it to 1400 K in 9 ps and then to 100 K, and relaxed it. r²SCAN at 500 eV (PAW, Γ point, dipole correction) then relaxed it for up to 12 steps, towards 0.12 eV/Å. Atoms tagged 0 stayed where the potentials put them, and those tagged 2 moved as one body. The undoped stacks' and crystalline oxides' values were calculated beforehand in the DFT code, with the same PAW files. A threshold shift is the vacuum step of a blank, which is the same stack with a layer of HfO₂, less this stack's. The blank's layer has as many cations as this one. What HSE06 adds to the blank is taken from a blank with eight. No cell was tested for whether bonds still join the silica to the hafnia.", "check_against_measurements": "At this dose the method failed its check. With La, Al and Y, mean shifts from the blank were 0.37 V off, where predicting no shift gives 0.29, though the three came out in the measured order. From the stack with no layer, which wasn't the check's zero, they were 0.20 V off. The measured values were interpolated or scaled from other doses, and the other elements and quantities are unchecked at this one. No measured shift was compared for Ga.", "limits": "There is no silicon channel, gate metal or fixed charge, and the layer was put at the interface by hand. The potentials have no explicit long-range electrostatics. PET-MAD's energies favour large dipoles more than r²SCAN's do, so it probably exaggerates differences between layers. The slab's free faces can set its gap. The melt's height is fixed by an assumed volume for each oxide, which the added thickness mostly repeats.", "note": "This is one small glass. Its step scatters from glass to glass by 0.6 to 1.2 V, depending on the layer, so only the mean of many is a prediction. A state's shares are as the DFT code divides it among the atoms, and another division would give other shares.", "zero_of_the_shifts": "The blank only adds HfO₂ to HfO₂, which should shift nothing, yet its vacuum step lies 0.41 ± 0.05 V from that of the stack with no layer, for an unknown cause. So the zero of these shifts is unsure by about that much, and those from the blank were mostly more negative than the measured ones.", "threshold_shift_of_all_cells_V": {"mean": 0.132, "standard_error": 0.076, "cells": 128, "mean_from_the_stack_with_no_layer": 0.542}, "r2SCAN": {"vacuum_step_hafnia_less_silica_eV": -1.951, "slab_gap_eV": 3.65, "highest_filled_state_shares": {"Si": 0.01, "O": 0.94, "Hf": 0.0, "Ga": 0.04}, "lowest_empty_state_shares": {"Si": 0.02, "O": 0.56, "Hf": 0.12, "Ga": 0.29}, "threshold_shift_V": 0.338, "largest_force_left_eV_per_angstrom": 0.08, "dopants": {"Ga": {"effective_coordination_number": 4.0, "oxygen_bond_angstrom": 1.872, "share_of_its_oxygens_on_Si": 0.41, "share_of_its_oxygens_on_Hf": 0.47}}, "Si_O_Si_bridges": 41, "oxygens_on_one_Si": 14, "O_O_bonds": 0}, "structure_from_the_learned_potentials": {"cell_angstrom": [10.5, 10.5, 29.0], "elements": "Si O Si O O Si Si O Si O O O O Si O Si O O O O Si O Si O O Si Si Si O O O O Si O O Si O O O Si O O O Si O Si O O O O O O O Si Si O O O O O O O Si Si Si O Si O O Si O O Hf Hf Hf Hf Hf O O O Hf Hf O Hf Hf O O O O O O Hf O O O O O O Hf Hf O Hf O O O O O O Hf O O O Hf O Hf O Hf Hf O O O O O Hf O Hf O O O O O Hf Hf O Hf Hf O O O O O O O O Ga Ga O Ga O Ga O Ga Ga O Ga Ga O O O Ga Ga O Ga O O O O O O O O O O Ga", "tags": "111100101001000000000101111000010101001010100010101100110001111111110011222122222111221121121212111112121112121222121121221212121221122121112122111111111111111111111111111111", "positions_angstrom": [[7.247, 4.82, 8.867], [4.499, 3.433, 11.661], [0.908, 1.568, 14.198], [0.408, 8.115, 12.256], [0.617, 8.298, 5.515], [5.634, 7.336, 8.196], [5.996, 3.979, 11.42], [6.863, 6.361, 8.645], [0.717, 7.961, 13.835], [8.092, 10.269, 7.591], [0.619, 5.64, 5.651], [4.802, 7.817, 9.507], [3.835, 1.949, 5.025], [0.667, 4.243, 6.481], [4.625, 6.351, 7.37], [8.202, 0.136, 5.997], [4.425, 3.103, 7.266], [7.179, 9.641, 5.185], [0.771, 4.534, 8.079], [8.822, 2.155, 8.226], [4.677, 1.736, 8.105], [6.12, 4.105, 9.783], [8.435, 2.931, 6.859], [2.308, 8.696, 9.712], [7.104, 2.936, 11.994], [3.361, 6.802, 13.34], [3.693, 2.111, 11.145], [1.352, 7.004, 6.111], [7.817, 1.752, 5.874], [5.42, 7.312, 5.023], [9.778, 3.491, 6.159], [1.051, 0.458, 10.083], [3.579, 0.453, 5.668], [0.438, 1.032, 12.724], [2.006, 3.444, 6.048], [3.342, 7.499, 10.174], [9.753, 10.49, 5.516], [1.272, 7.04, 7.744], [3.57, 7.316, 11.801], [5.799, 8.831, 5.59], [3.991, 1.801, 9.575], [2.869, 7.014, 5.562], [4.001, 0.918, 12.171], [7.788, 0.97, 8.64], [6.238, 1.427, 8.429], [0.658, 9.84, 6.013], [8.568, 4.723, 9.83], [2.009, 0.063, 5.458], [0.347, 5.961, 10.154], [0.725, 9.852, 7.622], [7.976, 0.68, 10.186], [8.689, 9.491, 12.028], [3.978, 0.544, 7.246], [3.627, 3.347, 5.87], [9.612, 8.397, 11.266], [10.081, 2.57, 10.85], [5.976, 8.555, 7.183], [4.214, 4.76, 5.272], [7.401, 4.099, 7.382], [8.756, 7.026, 11.126], [10.151, 8.83, 9.81], [2.207, 0.777, 14.657], [9.47, 5.579, 10.901], [1.313, 5.862, 8.887], [0.802, 1.603, 11.208], [2.125, 2.521, 11.256], [0.986, 9.569, 9.244], [4.749, 6.712, 14.316], [4.566, 9.791, 5.107], [4.319, 6.324, 5.767], [2.323, 7.875, 14.048], [2.779, 6.078, 9.568], [6.832, 4.459, 22.445], [9.42, 2.706, 23.543], [4.17, 9.708, 23.536], [10.488, 6.177, 19.809], [9.422, 9.705, 23.541], [8.273, 0.959, 23.969], [5.423, 6.206, 21.96], [2.702, 6.208, 22.156], [1.586, 4.459, 22.447], [5.122, 6.18, 19.874], [4.017, 7.898, 20.216], [0.031, 2.779, 19.815], [9.419, 6.204, 23.543], [5.464, 4.461, 23.92], [9.365, 10.388, 17.784], [1.419, 6.276, 18.371], [0.213, 7.961, 23.909], [1.273, 7.949, 20.326], [6.374, 2.84, 18.461], [1.586, 7.959, 22.44], [0.893, 3.235, 17.969], [8.272, 4.459, 23.971], [6.495, 4.531, 20.375], [0.213, 4.454, 23.917], [1.282, 4.452, 20.275], [8.844, 2.832, 17.894], [2.613, 8.018, 18.78], [5.311, 6.254, 16.441], [6.151, 8.123, 16.724], [6.835, 7.954, 22.441], [7.002, 5.593, 15.445], [2.699, 2.711, 22.16], [6.55, 1.015, 20.27], [9.346, 8.145, 19.596], [2.719, 5.312, 13.427], [0.175, 2.701, 21.961], [4.985, 2.658, 19.92], [7.954, 6.204, 22.149], [6.475, 6.026, 18.238], [5.42, 2.717, 21.96], [6.836, 0.958, 22.442], [2.699, 9.709, 22.148], [10.406, 9.874, 19.696], [5.462, 0.96, 23.908], [7.668, 1.083, 18.504], [5.316, 9.651, 19.857], [8.273, 7.951, 23.969], [9.23, 4.31, 20.186], [7.948, 2.71, 22.155], [3.023, 7.962, 23.966], [7.872, 10.029, 15.188], [4.17, 2.71, 23.546], [9.255, 1.092, 19.934], [1.584, 0.958, 22.442], [6.138, 1.01, 16.852], [3.022, 0.957, 23.967], [8.95, 7.795, 16.613], [0.172, 9.71, 21.956], [5.463, 7.959, 23.912], [2.601, 4.531, 18.011], [7.784, 4.404, 18.808], [3.022, 4.462, 23.977], [4.171, 6.209, 23.545], [7.746, 7.759, 18.332], [5.422, 9.704, 21.953], [4.074, 0.863, 20.211], [9.641, 4.528, 15.437], [3.994, 4.453, 19.688], [0.178, 6.204, 21.962], [8.98, 5.972, 18.381], [0.213, 0.954, 23.915], [7.946, 9.706, 22.159], [8.852, 6.336, 15.421], [8.394, 2.168, 11.084], [6.966, 9.674, 18.602], [4.945, 2.485, 16.689], [4.25, 2.545, 14.888], [6.084, 9.854, 15.944], [3.94, 9.633, 18.342], [2.979, 3.894, 14.612], [0.208, 4.757, 13.836], [4.939, 9.97, 14.601], [10.154, 3.094, 16.533], [8.383, 9.1, 13.717], [1.35, 1.092, 20.156], [7.969, 7.323, 13.922], [3.567, 2.276, 18.097], [9.431, 9.578, 16.18], [2.776, 0.654, 18.842], [6.188, 5.403, 12.152], [6.524, 6.207, 13.685], [6.563, 7.787, 20.213], [10.327, 9.144, 14.581], [3.905, 6.552, 17.981], [4.733, 4.346, 16.836], [9.72, 4.862, 12.32], [0.084, 6.568, 14.432], [2.262, 4.616, 16.114], [1.289, 3.206, 13.977], [1.459, 9.731, 18.382], [10.293, 1.628, 15.4], [3.923, 0.801, 13.987]]}, "structure_after_r2SCAN": {"cell_angstrom": [10.5, 10.5, 29.0], "elements": "Si O Si O O Si Si O Si O O O O Si O Si O O O O Si O Si O O Si Si Si O O O O Si O O Si O O O Si O O O Si O Si O O O O O O O Si Si O O O O O O O Si Si Si O Si O O Si O O Hf Hf Hf Hf Hf O O O Hf Hf O Hf Hf O O O O O O Hf O O O O O O Hf Hf O Hf O O O O O O Hf O O O Hf O Hf O Hf Hf O O O O O Hf O Hf O O O O O Hf Hf O Hf Hf O O O O O O O O Ga Ga O Ga O Ga O Ga Ga O Ga Ga O O O Ga Ga O Ga O O O O O O O O O O Ga", "tags": "111100101001000000000101111000010101001010100010101100110001111111110011222122222111221121121212111112121112121222121121221212121221122121112122111111111111111111111111111111", "positions_angstrom": [[7.18, 4.805, 8.841], [4.459, 3.36, 11.647], [0.684, 1.598, 14.036], [0.282, 8.079, 12.121], [0.617, 8.298, 5.515], [5.634, 7.336, 8.196], [5.912, 3.98, 11.345], [6.863, 6.361, 8.645], [0.543, 8.037, 13.707], [8.092, 10.269, 7.591], [0.619, 5.64, 5.651], [4.791, 7.839, 9.486], [3.835, 1.949, 5.025], [0.667, 4.243, 6.481], [4.625, 6.351, 7.37], [8.202, 0.136, 5.997], [4.425, 3.103, 7.266], [7.179, 9.641, 5.185], [0.771, 4.534, 8.079], [8.822, 2.155, 8.226], [4.677, 1.736, 8.105], [6.018, 4.087, 9.706], [8.435, 2.931, 6.859], [2.294, 8.743, 9.641], [7.092, 3.039, 11.934], [3.159, 6.873, 13.187], [3.611, 2.091, 11.08], [1.352, 7.004, 6.111], [7.817, 1.752, 5.874], [5.42, 7.312, 5.023], [9.778, 3.491, 6.159], [1.003, 0.488, 10.018], [3.579, 0.453, 5.668], [0.256, 1.095, 12.55], [2.006, 3.444, 6.048], [3.307, 7.546, 10.091], [9.753, 10.49, 5.516], [1.272, 7.04, 7.744], [3.462, 7.429, 11.71], [5.799, 8.831, 5.59], [3.944, 1.795, 9.535], [2.869, 7.014, 5.562], [3.808, 0.827, 12.038], [7.788, 0.97, 8.64], [6.238, 1.427, 8.429], [0.658, 9.84, 6.013], [8.485, 4.643, 9.824], [2.009, 0.063, 5.458], [0.302, 5.947, 10.118], [0.725, 9.852, 7.622], [7.975, 0.797, 10.202], [8.56, 9.462, 11.792], [3.978, 0.544, 7.246], [3.627, 3.347, 5.87], [9.513, 8.364, 11.105], [10.094, 2.71, 10.662], [5.976, 8.555, 7.183], [4.214, 4.76, 5.272], [7.401, 4.099, 7.382], [8.661, 6.997, 10.947], [10.122, 8.812, 9.694], [1.939, 0.773, 14.557], [9.41, 5.561, 10.828], [1.297, 5.861, 8.875], [0.733, 1.678, 11.076], [2.068, 2.571, 11.193], [0.961, 9.588, 9.209], [4.563, 6.766, 14.098], [4.566, 9.791, 5.107], [4.319, 6.324, 5.767], [2.147, 7.935, 13.942], [2.758, 6.095, 9.556], [6.439, 4.631, 22.037], [9.026, 2.878, 23.136], [3.776, 9.88, 23.129], [10.116, 6.358, 19.4], [9.028, 9.877, 23.133], [7.88, 1.131, 23.561], [5.03, 6.379, 21.553], [2.308, 6.38, 21.748], [1.192, 4.631, 22.04], [4.748, 6.35, 19.487], [3.636, 8.081, 19.81], [-0.371, 2.921, 19.437], [9.026, 6.376, 23.135], [5.07, 4.633, 23.512], [9.032, 10.577, 17.479], [1.06, 6.444, 17.981], [-0.18, 8.133, 23.502], [0.915, 8.128, 19.911], [6.01, 3.016, 18.032], [1.193, 8.131, 22.032], [0.587, 3.309, 17.626], [7.878, 4.631, 23.564], [6.122, 4.67, 19.977], [-0.181, 4.626, 23.51], [0.917, 4.615, 19.857], [8.545, 2.955, 17.615], [2.257, 8.19, 18.361], [5.012, 6.372, 16.131], [5.916, 8.236, 16.413], [6.442, 8.126, 22.034], [6.807, 5.699, 15.286], [2.305, 2.883, 21.752], [6.156, 1.211, 19.866], [8.988, 8.282, 19.258], [2.489, 5.386, 13.233], [-0.219, 2.873, 21.554], [4.613, 2.811, 19.517], [7.56, 6.377, 21.742], [6.136, 6.172, 17.922], [5.027, 2.889, 21.552], [6.443, 1.131, 22.034], [2.305, 9.881, 21.74], [10.046, 10.03, 19.319], [5.069, 1.132, 23.501], [7.325, 1.229, 18.16], [4.94, 9.81, 19.454], [7.879, 8.123, 23.561], [8.865, 4.505, 19.805], [7.555, 2.882, 21.747], [2.629, 8.134, 23.559], [7.624, 10.149, 14.854], [3.776, 2.882, 23.138], [8.878, 1.231, 19.639], [1.19, 1.13, 22.034], [5.9, 1.13, 16.5], [2.629, 1.129, 23.56], [8.714, 8.027, 16.336], [-0.222, 9.882, 21.548], [5.07, 8.131, 23.505], [2.2, 4.683, 17.691], [7.432, 4.564, 18.427], [2.629, 4.634, 23.569], [3.778, 6.381, 23.138], [7.405, 7.917, 17.954], [5.028, 9.876, 21.545], [3.688, 1.017, 19.826], [9.391, 4.609, 15.232], [3.634, 4.613, 19.294], [-0.215, 6.376, 21.555], [8.643, 6.111, 17.939], [-0.181, 1.126, 23.508], [7.552, 9.878, 21.752], [8.659, 6.451, 15.272], [8.394, 2.384, 10.943], [6.638, 9.83, 18.265], [4.708, 2.615, 16.383], [3.987, 2.556, 14.624], [5.863, 9.956, 15.639], [3.6, 9.805, 17.922], [2.794, 3.963, 14.422], [0.122, 4.872, 13.774], [4.61, 9.917, 14.409], [9.837, 3.132, 16.23], [8.169, 9.14, 13.458], [0.979, 1.255, 19.758], [7.806, 7.368, 13.714], [3.257, 2.426, 17.722], [9.209, 9.819, 15.859], [2.415, 0.816, 18.425], [6.017, 5.454, 11.99], [6.376, 6.251, 13.507], [6.177, 7.956, 19.831], [10.143, 9.262, 14.34], [3.576, 6.711, 17.608], [4.401, 4.48, 16.384], [9.617, 4.897, 12.269], [-0.083, 6.677, 14.368], [1.898, 4.784, 15.794], [1.084, 3.224, 13.877], [1.104, 9.903, 17.979], [9.994, 1.607, 15.179], [3.63, 0.782, 13.834]]}, "run_times": ["melt and quench of 2 cells with the learned potential PET-MAD, 64 runs (174 atoms): 2,351 to 6,699 s each on 4 vCPUs (AMD EPYC, Intel Xeon).", "r²SCAN relaxation, 128 runs (174 atoms): 99 to 1,350 s each on 16 vCPUs (AMD EPYC, Intel Xeon).", "HSE06 single point, 4 runs (174 atoms): 418 to 975 s each on 16 vCPUs (AMD EPYC, Intel Xeon)."]}